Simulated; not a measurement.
{"formula": "NaTaSiO5", "space_group": "C2/c", "property": "spin–orbit splittings at the band edges", "method": {"name": "r²SCAN with spin–orbit coupling", "program": "dft", "known_error": "In our tests on 11 semiconductors with no atom heavier than tellurium, r²SCAN's split-off energies were typically 5% under the measured ones (in Carrier and Wei, arXiv:cond-mat/0403409), while its gaps are usually too narrow, and its spin splittings have had only one test against measurement (Sakano et al., arXiv:1205.3005)."}, "notes": ["The bands, and so the gap, were made self-consistent with spin–orbit coupling, with no atom moved.", "The crystal has an inversion, which with time reversal keeps every level twofold, so no band's spins are split.", "Coordinates of k are in the reciprocal axes of the conventional cell.", "The remaining notes are on the crystal's structure and ground state.", "In a wide-gap oxide of Ti, V, Nb, Ta, Mo or W, the gap in r²SCAN is typically 0 to 15% below the measured edge of absorption, by our tests."], "values": {"r²SCAN_gap_without_the_coupling_eV": 4.39, "r²SCAN_gap_with_the_coupling_eV": 4.33, "valence_top_at": "near k = (0.37, 0.29, −0.17)", "conduction_bottom_at": "Γ", "valence_spin_splitting_meV": 0, "valence_spin_splitting_coefficient_α_eV_Å": 0, "conduction_spin_splitting_meV": 0, "conduction_spin_splitting_coefficient_α_eV_Å": 0}, "structure": {"cell": {"a": 6.796, "b": 8.653, "c": 7.348, "beta": 115.52}, "sites": [["Na", "4e", 0, 0.3303, 0.25], ["Ta", "4a", 0, 0, 0], ["Si", "4e", 0, 0.6795, 0.25], ["O", "4e", 0, 0.0715, 0.25], ["O", "8f", 0.0891, 0.2114, 0.6197], ["O", "8f", 0.1908, 0.4356, 0.8994]], "relaxed_in": "r²SCAN", "starting_structure": "a calculated one from the Open Quantum Materials Database"}, "ground_state": {"method": "r²SCAN", "program": "dft", "energy_above_hull_meV_per_atom": 0, "magnetic_order": "none"}, "notes_on_the_results": {"notes": ["Without the coupling, neither edge is a threefold level that lies clear of the other bands, so no split-off energy is given."]}, "run_times": {"this_property": ["r²SCAN+SOC single point with band energies (16 atoms, 48 k-points, with a search for the band edges over many further k-points): 10 s on 16 vCPUs (AMD EPYC)."]}}